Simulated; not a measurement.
{"formula": "Co3(PO4)4", "space_group": "P2_1/c", "property": "relaxed structure and formation energy", "method": {"name": "r²SCAN+U (U = 2.3 eV on Co)", "program": "dft", "known_error": "On oxides and halides with a U in our tests, it missed measured formation enthalpies by 0.03 eV per atom and volumes by 1% on average. Its competing phases and elements may have used any of our builds. Put on one zero, their energies agreed within 0.13 meV per atom in nine of ten, but about one magnetic run in fifty ended in another state."}, "notes": ["A learned potential took the relaxation's first steps, and DFT finished it. No distortion of lower symmetry was looked for, except any that an order of spins or orbitals brings, so the crystal may be unstable against one.", "The hull is built from a list of measured and predicted phases of these elements, in the same method. Most of those were relaxed by a learned potential and then loosely by DFT, which in a few left the potential's cell as it was.", "The energies of the metals with a U, and of O₂, F₂ and Cl₂, each have a shift that is fitted to measured formation enthalpies.", "A label such as Co1 counts that element's sites, in the structure's order.", "The formation energy is relative to Co's fitted energy, black P (measured enthalpies usually start from red P or else from white P, which lies higher) and O₂'s fitted energy.", "Its gap is called direct or indirect in the zone of the magnetic cell, which is twice as large as the crystal's primitive cell and folds its bands.", "In our tests on oxides, the gap in r²SCAN with a U missed measured ones by 0.5 eV on average, and was about as often too wide as too narrow.", "r²SCAN+U can choose the wrong magnetic order, or give one to a crystal that really has none."], "caution": "Some of these results are doubtful; see the notes after them.", "structure": {"cell": {"a": 8.049, "b": 5.093, "c": 15.728, "beta": 111.14}, "sites": [["Co", "2a", 0, 0, 0], ["Co", "4e", 0.3182, 0.1257, 0.2968], ["P", "4e", 0.029, 0.0152, 0.6453], ["P", "4e", 0.4294, 0.0801, 0.1195], ["O", "4e", 0.0409, 0.7432, 0.9221], ["O", "4e", 0.0596, 0.7222, 0.0941], ["O", "4e", 0.1117, 0.0344, 0.3116], ["O", "4e", 0.2057, 0.0736, 0.7213], ["O", "4e", 0.258, 0.112, 0.0394], ["O", "4e", 0.4017, 0.0135, 0.2088], ["O", "4e", 0.454, 0.1452, 0.8946], ["O", "4e", 0.4562, 0.6741, 0.8752]], "relaxed_in": "r²SCAN+U (U = 2.3 eV on Co)", "before_relaxation": {"source": "a calculated one from the Alexandria database", "space_group": "P2_1/c", "cell": {"a": 8.305, "b": 5.175, "c": 16.054, "beta": 112.01}, "sites": [["Co", "2a", 0, 0, 0], ["Co", "4e", 0.324, 0.1469, 0.3004], ["P", "4e", 0.0145, 0.0091, 0.642], ["P", "4e", 0.4251, 0.1125, 0.1209], ["O", "4e", 0.033, 0.7346, 0.9261], ["O", "4e", 0.0511, 0.736, 0.0987], ["O", "4e", 0.1419, 0.0263, 0.329], ["O", "4e", 0.1763, 0.0729, 0.7253], ["O", "4e", 0.2558, 0.1001, 0.0388], ["O", "4e", 0.398, 0.0581, 0.2099], ["O", "4e", 0.4524, 0.1046, 0.8884], ["O", "4e", 0.4822, 0.6307, 0.8783]]}}, "values": {"formation_energy_eV_per_atom": -1.71, "energy_above_hull_meV_per_atom": 183, "band_gap_eV": 0.21, "gap_is_direct": false, "least_direct_gap_eV": 0.3, "density_g_per_cm3": 3.07, "volume_Å3_per_atom": 13.07, "magnetic_order": "antiferromagnetic", "kind_of_order_is_decided_in_this_method": false, "net_moment_μB_per_formula_unit": 0.0, "dimensions_of_bonding": 3, "is_polar": false, "nearest_neighbours_Å": {"P–O": 1.5, "Co–O": 1.82}, "neighbours": {"Co1": "6 O (2 at 1.90, 2 at 1.98 and 2 at 2.02 Å) [CoO₆ octahedron, angles 86 to 94°]", "Co2": "5 O at 1.82 to 2.02 Å [CoO₅ trigonal bipyramid]", "P1 and P2": "4 O at 1.50 to 1.55 Å", "O1, O2, O3, O4, O5, O6, O7 and O8": "1 P at 1.50 to 1.55 Å and 1 Co at 1.82 to 2.02 Å (P–O–Co 122 to 162°)"}, "lowest_mixture_of_other_formulas": [{"formula": "Co2P2O7", "space_group": "P2_1/c", "share_of_atoms": 0.478, "formation_energy_eV_per_atom": -2.133, "structure_is_from": "the Materials Project"}, {"formula": "CoP2O6", "space_group": "C2/c", "share_of_atoms": 0.391, "formation_energy_eV_per_atom": -2.231, "structure_is_from": "the Materials Project"}, {"formula": "O2", "share_of_atoms": 0.13}], "energy_above_that_mixture_meV_per_atom": 183}, "notes_on_the_results": {"notes": ["Through its 6 O, Co1 shares corners with 6 P. Through its 5 O, Co2 shares corners with 5 P. Through its 4 O, each P shares corners with 4 Co.", "No other structure of this formula was found to lie lower.", "Occupations of the d shells' natural orbitals, out of 1 for each spin, with U = 2.3 eV on Co: Co1, majority 1.00 × 3, 0.99, 0.98 and minority 0.98, 0.31, 0.24, 0.16, 0.13; Co2, majority 1.00 × 2, 0.99 × 2, 0.98 and minority 0.91, 0.37, 0.22, 0.18, 0.17.", "The electrons with a U may settle in several states, and this is the lowest that a search found in this cell."]}, "run_times": {"relaxation_and_ground_state": ["The learned potential PET-OMat, first guess at the structure, which DFT may not use (46 atoms): 13 s on 4 vCPUs (AMD EPYC).", "r²SCAN+U single point, 37 runs: from 14 s (46 atoms, 36 k-points, light settings) to 92 s (46 atoms, 72 k-points, spin-polarised) on 16 vCPUs, summing to 24 min.", "r²SCAN+U search for the lowest filling of the orbitals (46 atoms, 6 k-points, spin-polarised, light settings): 9.0 min on 4 vCPUs (AMD EPYC).", "r²SCAN+U search for the lowest filling of the orbitals (92 atoms, 3 k-points, spin-polarised, light settings): 59 s on 16 vCPUs (AMD EPYC).", "r²SCAN+U relaxation, 7 runs: from 22 s (46 atoms, 96 k-points, 2 steps) to 2.7 min (92 atoms, 18 k-points, spin-polarised, 10 steps) on 16 vCPUs, summing to 12 min.", "r²SCAN+U single point with band energies, 2 runs (92 atoms, 32 k-points, spin-polarised): 1.7 min (bands at 29 k-points) and 3.0 min (bands at 71 k-points) on 16 vCPUs (AMD EPYC).", "Together these used 12 vCPU-hours."]}}